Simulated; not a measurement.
{"step": "CHNH2* → CHNH* + H*", "face": "RuAl(100)", "about": "Part of a network of reactions for the thermal atomic layer deposition of RuAl on itself. The slab was cut from the crystal at rev-vdW-DF2's lattice (a = 2.993 Å), and is 8.8 Å thick, with its lowest 57% of atoms held and Al outermost. In rev-vdW-DF2 it had the lowest surface energy of 8 endings of 5 low-index faces that aren't polar, each in its smallest cell, at chemical potentials midway between those of the film's equilibria with its two neighbouring solids. In rev-vdW-DF2's tests of this slab with Cl, CO and an adatom, a finer k-mesh than the energies' moved an energy of adsorption by up to 0.02 eV (0.9%), a wider cell (where the site was the same) by 0.02 eV (0.9%), and more held layers by 0.02 eV (1.2%), where the percentages are of those energies' mean size.", "method": "Plane-wave PAW DFT in our DFT code. rev-vdW-DF2 made the structures and vibrations, from starts that learned potentials proposed, and r²SCAN+rVV10, optB88-vdW and RPBE are single points on those structures. optB88-vdW is close kin to rev-vdW-DF2, so their agreement shows little, and RPBE has no dispersion, so it binds large fragments too weakly. A star marks what is adsorbed. Each fragment is alone in its cell on a clean face, where a film that grows is crowded and rough. Energies are electronic, with no zero-point energy unless they say so. The slab is Al48Ru36, with its lowest 48 atoms held, in a cell of 1.07 nm² by 25 Å, with a dipole correction. Its k-mesh is 2×2 shifted for structures and 3×3 for energies, which are extrapolated from a Gaussian smearing of 0.2 eV. Each energy had a search for lower electronic states. rev-vdW-DF2's also tested for a magnet, and the other methods have spin only where it found one. Wavenumbers are with the slab held still, so by the reduced mass the stretch of a bond to one of its atoms is too low, by up to about half where that atom is much the lighter. Reactants and products are each at their lowest found, and apart, from runs that aren't among those timed here. Atoms count as bonded within 1.22 times the sum of their covalent radii plus 0.1 Å, and hollows of different stacking aren't told apart.", "search": "The learned potential PET-MAD began 18 scans and 40 guesses with the bonds half made, and refined the lowest, which it also tried at 24 other places. Another learned potential climbed from 32 copies of the lowest tops. DFT tried 3 of the lowest paths, and a lower one may exist. Moves between sites and conformers are taken to be faster than the step. One calculator jumped between all these structures, which is the likely cause of any warning on its trajectory's energy.", "known_errors": ["Against 15 barriers of small molecules on Ru, Rh, Ir and NiAl, derived from measurements (three are those of functionals that match molecular beams, one of them RPBE), the mean absolute error was 0.41 eV (46% of the mean size) in rev-vdW-DF2, 0.50 (55%) in r²SCAN+rVV10, 0.35 (39%) in optB88-vdW and 0.16 (18%) in RPBE. On average rev-vdW-DF2 put the 7 from the gas 0.56 eV (77%) too low, the 5 splittings on the surface 0.29 eV (31%) too low and the 3 recombinations 0.28 eV (22%) too high. In rev-vdW-DF2, 29 differences between them of over 0.2 eV (0.87 on average) were 58% off, and 86% had the right sign. So rev-vdW-DF2 missed our pass mark (0.2 eV and 25%, with differences under 50% off and 85% right in sign). RPBE met it. Trends between faces are barely tested. No measured case had a halogen, a precursor or a large ligand, or was on Mo or a silicide.", "A random 162 steps were searched again on PET-MAD alone, about three times as hard and from another seed. In rev-vdW-DF2 its top was over 0.1 eV lower (about 14% of a typical barrier) in 24, and that much higher in 11. Only 10 of the lower ones were converged saddles that lead to the products, and those were at most 0.5 eV lower.", "As a test of the program alone, VASP made r²SCAN+rVV10 single points on the same structures for 1099 steps of smaller fragments without spin. Its barriers differed from our DFT code's by a mean 0.004 eV (0.6% of their mean size), and by at most 0.03."], "outcome": "The top is a saddle that was converged on DFT's forces, with a negative curvature along its mode. DFT relaxations from its two sides gave the structures before and after it. Those could stop at 0.05 eV/Å, so either may be a shelf and no true minimum.", "top_above_the_reactants_eV": {"rev-vdW-DF2": 0.83, "r²SCAN+rVV10": 1.12, "optB88-vdW": 0.76, "RPBE": 0.69, "range": "0.43 eV, 51% of their mean size (0.36 eV without RPBE)"}, "reaction_energy_eV": {"rev-vdW-DF2": -0.53, "r²SCAN+rVV10": -0.26, "optB88-vdW": -0.7, "RPBE": -0.76, "range": "0.50 eV, 89% of their mean size (0.44 eV without RPBE)", "signs": "agree"}, "rates": {"about": "By transition-state theory, at kT/h over the highest in free energy of the top and the two sides, with no tunnelling, diffusion or count of equivalent paths. Where two fragments meet, a constant is per site, and is to be multiplied by both coverages. The adsorbate's atoms vibrate harmonically on a rigid slab, with imaginary modes and those under 50 cm⁻¹ raised to that, which understates the entropy of what is loosely bound.", "°C": [200, 300, 400], "forward": {"rev-vdW-DF2_zero_point_change_to_the_top_eV": -0.18, "rev-vdW-DF2_prefactor_over_the_top_at_300_°C_per_s": "1.1e+13", "log10_rate_constant_per_s": {"rev-vdW-DF2": [6.0, 7.3, 8.2], "r²SCAN+rVV10": [3.0, 4.8, 6.1], "optB88-vdW": [6.8, 8.0, 8.8], "RPBE": [7.6, 8.6, 9.3], "range": [4.6, 3.8, 3.2], "range_without_RPBE": [3.8, 3.2, 2.7]}}, "backward": {"rev-vdW-DF2_zero_point_change_to_the_top_eV": -0.05, "rev-vdW-DF2_prefactor_over_the_top_at_300_°C_per_s": "5.8e+12", "log10_rate_constant_per_s": {"rev-vdW-DF2": [-1.2, 1.2, 3.0], "r²SCAN+rVV10": [-1.5, 1.0, 2.8], "optB88-vdW": [-2.3, 0.4, 2.2], "RPBE": [-2.3, 0.4, 2.2], "range": [1.1, 0.8, 0.8], "range_without_RPBE": [1.1, 0.8, 0.8]}}}, "in_rev-vdW-DF2": {"apart": {"CHNH2*": "C to 2 Al and 1 Ru; N to 1 Al", "CHNH*": "C to 1 Al; N to 1 Al", "H*": "H to 1 Al"}, "along_the_path": {"before": {"eV_against_the_top_on_the_structures_mesh": -0.89, "parting_N3–H4_Å": 1.03, "bonded": "C to 2 Al and 1 Ru; N to 1 Al"}, "top": {"eV_against_the_top_on_the_structures_mesh": 0.0, "parting_N3–H4_Å": 1.3, "bonded": "C to 1 Al; N to 1 Al; H to 1 Al"}, "after": {"eV_against_the_top_on_the_structures_mesh": -1.35, "parting_N3–H4_Å": 3.06, "bonded": "C to 1 Al; N to 1 Al; H to 1 Al"}}, "at_the_top": {"bonds_to_the_slab_Å": {"C1–Al(s)": [1.98], "N3–Al(s)": [2.02], "H4–Al(s)": [2.0]}, "own_bonds_Å": {"C1–H2": 1.1, "C1–N3": 1.39, "N3–H4": 1.3, "N3–H5": 1.03}, "bader_charge_e": -1.41, "bader_charges_e": {"C1": -0.36, "H2": -0.02, "N3": -1.24, "H4": -0.15, "H5": 0.35}, "work_function_eV": {"clean": 3.36, "with_it": 3.42}, "largest_move_of_a_slab_atom_Å": 0.23, "wavenumbers_cm-1": "1304i 128 231 297 403 527 581 767 1040 1070 1168 1270 1323 2952 3317", "structure_Å": "C1 0.00 0.00 2.00; H2 -0.13 -0.45 3.00; N3 0.96 1.01 1.95; H4 2.18 0.63 1.67; H5 1.13 1.49 2.84; Al(s) -0.69 -0.53 0.22; Al(s) 0.92 1.88 0.12; Al(s) 3.38 0.28 0.11"}}, "run_times": ["a search for a fragment's poses with the learned potential PET-MAD (89 atoms): 173 s on 16 vCPUs (AMD EPYC).", "a search for a step's saddles with the learned potential PET-MAD (89 atoms): 1,906 s on 16 vCPUs (AMD EPYC).", "rev-vdW-DF2 search for a saddle and its ends in our DFT code, with the learned potential PET-MAD choosing the steps (89 atoms): 788 s on 16 vCPUs (AMD EPYC).", "rev-vdW-DF2 relaxation of a slab in our DFT code (84 atoms): 28 s on 16 vCPUs (AMD EPYC).", "rev-vdW-DF2 single point on a slab in our DFT code, with a search for lower electronic states, 3 runs (84 to 89 atoms): 19 to 270 s each on 16 vCPUs (AMD EPYC).", "r²SCAN+rVV10 single point on a slab in our DFT code, with a search for lower electronic states, 2 runs (84 to 89 atoms): 89 to 188 s each on 16 vCPUs (AMD EPYC).", "optB88-vdW single point on a slab in our DFT code, with a search for lower electronic states, 2 runs (84 to 89 atoms): 42 to 57 s each on 16 vCPUs (AMD EPYC).", "RPBE single point on a slab in our DFT code, with a search for lower electronic states, 2 runs (84 to 89 atoms): 21 to 37 s each on 16 vCPUs (AMD EPYC).", "searches for saddles and their ends with a learned potential, and not DFT (89 atoms): 19 s on one shared H100.", "rev-vdW-DF2 force constants of an adsorbate by finite differences in our DFT code (89 atoms): 464 s on 16 vCPUs (AMD EPYC)."]}